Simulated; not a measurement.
{"formula": "Tl2AuF8", "space_group": "C2/m", "property": "Mössbauer parameters", "of": {"nucleus": "197Au"}, "method": {"name": "r²SCAN", "program": "dft", "known_error": "Those of linear gold(I) were 11 to 38% too small, and those of square-planar gold(III) up to 1.9 mm/s off, most of all where the measured one is near zero. These runs use the DFT code's usual PAW data, as the ground state did."}, "notes": ["The hyperfine field rests on the calculated magnetic order, leaves out its orbital and dipolar parts, which can be as large, and isn't given as a value. It has hardly been tested at this nucleus, and may be several times off.", "Spin–orbit coupling is left out, which can move the gradients at and beside Tl and Au. In our tests it moved some heavy elements' by next to nothing, and Bi's in Bi₂Se₃ by over half.", "The gradients are those of the magnetic state, whose order, uneven filling of the orbitals or slight distortion can give a site a gradient or an asymmetry that the structure's symmetry forbids.", "Where the asymmetry is near 1, the signs and Vzz's axis say little.", "The line was fitted to shifts from −1.47 to +2.45 mm/s, so one outside that range may be further off.", "The remaining notes are on the crystal's structure and ground state.", "With spin–orbit coupling a gap in r²SCAN is usually too narrow, so it needn't be nearer the real one than the gap without.", "r²SCAN can choose the wrong magnetic order, or give one to a crystal that really has none."], "caution": "The crystal's structure or ground state is in some doubt; see the notes after the results.", "structure": {"cell": {"a": 7.222, "b": 10.857, "c": 4.073, "beta": 101.12}, "sites": [["Tl", "4g", 0, 0.3346, 0], ["Au", "2a", 0, 0, 0], ["F", "4h", 0, 0.267, 0.5], ["F", "4i", 0.3784, 0, 0.7185], ["F", "8j", 0.187, 0.1484, 0.0784]], "relaxed_in": "r²SCAN", "starting_structure": "a calculated one from the Alexandria database"}, "values": {"sites": {"Au": {"isomer_shift_mm_per_s": null, "quadrupole_splitting_mm_per_s": -0.53, "Vzz_1e21_V_per_m2": -4.38, "asymmetry": 0.93, "Vzz_axis": "along b", "contact_hyperfine_field_T": null}}}, "ground_state": {"method": "r²SCAN", "program": "dft", "energy_above_hull_meV_per_atom": 59, "magnetic_order": "antiferromagnetic"}, "notes_on_the_results": {"notes": ["The parameters are for atoms at rest. Velocities are for the γ ray of 77.3 keV. The splitting has the sign of eQVzz, for the ground level's tabulated quadrupole moment Q of +547 mb (Stone, IAEA, INDC(NDS)-0833, 2021).", "At Au the isomer shift comes out as −4.15 mm/s.", "At Au the calculation gives a contact hyperfine field of size 172.2 T.", "By Löwdin's projections in the DFT code, Au's d orbitals hold 9.21 electrons, and dxy + dx²−y² − (dxz + dyz)/2 − dz² is +0.33, with z along the axis of Vzz. These counts move charge from anions to cations, so they compare only between sites with like neighbours, and to about 0.03 electron. A positive imbalance makes Vzz more positive, but uneven p orbitals, which aren't counted, often outweigh it.", "The isomer shift is against a source in Pt, from the density at the nucleus by a straight line that is fitted to the measured shifts of 12 sites. It misses those by nearly a fifth of their range, so the shift isn't given as a value.", "The remaining notes are on the crystal's structure and ground state.", "Without a U, the gap in r²SCAN of a compound with moments on an open d shell can be several times too narrow."]}, "run_times": {"this_property": ["r²SCAN single point with electric field gradients (22 atoms, 300 k-points, spin-polarised): 2.1 min on 16 vCPUs (Intel Xeon).", "r²SCAN single point (22 atoms, 300 k-points, spin-polarised): 2.5 min on 16 vCPUs (Intel Xeon).", "Together these used 73 vCPU-minutes."]}}